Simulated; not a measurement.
{"formula": "Ni2P", "space_group": "P-62m", "property": "electron–phonon coupling and superconductivity", "method": {"name": "Harmonic phonons and their coupling to the electrons by linear response in r²SCAN, without spin–orbit coupling, and then the isotropic Eliashberg equations, with an assumed μ* of 0.13, the conventional value (arXiv:cond-mat/9604124), which we take at the phonons' root mean square energy", "program": "dft", "known_error": "In our tests on 39 superconductors it gave 0.3 to 5.5 times the measured transition temperature, and typically 1.3 times, on 20 its λ was typically 1.5 times the value inferred from experiment, and a few metals that hardly superconduct, or don't, got transitions of up to 12 K."}, "notes": ["The mesh of phonons stands for a supercell 12 Å wide. The electrons' smearing of 0.4 eV, with which the phonons were calculated, can hide a weak charge-density wave. For the sums over the Fermi surface, the phonons and their coupling were interpolated onto a much denser mesh.", "Spin fluctuations are left out, and if they are strong here they would lower the transition, or remove it.", "In our test, V and two compounds of Ni got three to five times their measured transitions, and other crystals that are rich in V, Cr or Ni may too.", "Our own script gets the gap at 0 K, which is Δ and not 2Δ, from the isotropic transition by Mitrović's fit, the coherence length from that gap, and the penetration depth from λ and the plasma energy, as means over directions for a crystal without defects.", "The remaining notes are on the crystal's structure and ground state.", "A real form can lie above another if it is made at high pressure or temperature. DFT can also misrank two forms, as r²SCAN puts rutile above anatase, and hcp Co above bcc."], "structure": {"cell": {"a": 5.809, "c": 3.353}, "sites": [["Ni", "3f", 0.4009, 0, 0], ["Ni", "3g", 0.7412, 0, 0.5], ["P", "1a", 0, 0, 0], ["P", "2d", "1/3", "2/3", 0.5]], "relaxed_in": "r²SCAN", "starting_structure": "a measured one from the Crystallography Open Database"}, "values": {"electron_phonon_coupling_lambda": 0.49, "lambda_by_the_element_that_moves": {"Ni": 0.4, "P": 0.09}, "three_lowest_branches_share_of_lambda_percent": 36, "most_strongly_coupled_share_of_the_zone_that_gives_half_of_lambda_percent": 45, "superconducting_temperature_K": 0.99, "superconducting_temperature_at_other_mu_star_K": {"0.10": 1.7, "0.16": 0.5}, "superconducting_temperature_anisotropic_K": 1.1, "superconducting_temperature_by_mcmillans_formula_K": 1.2, "superconducting_temperature_by_allen_and_dynes_formula_K": 1.2, "superconducting_gap_meV": 0.15, "gap_spread_percent": 52, "london_penetration_depth_nm": 63, "coherence_length_nm": 280, "sommerfeld_coefficient_with_phonon_enhancement_mJ_per_K2_per_mol_of_formula_units": 7.1, "states_of_both_spins_at_fermi_level_per_eV_per_atom": 0.67, "plasma_energy_eV": 3.8, "root_mean_square_fermi_speed_1e6_m_per_s": 0.3, "coupling_weighted_logarithmic_mean_phonon_energy_meV": 15, "coupling_weighted_root_mean_square_phonon_energy_meV": 21, "lambda_times_mean_square_phonon_energy_meV2": 220, "phonon_energy_below_which_half_of_lambda_lies_meV": 16, "highest_phonon_energy_meV": 58}, "ground_state": {"method": "r²SCAN", "program": "dft", "energy_above_hull_meV_per_atom": 33, "magnetic_order": "none"}, "notes_on_the_results": {"notes": ["The anisotropic transition temperature is from equations that let the gap vary over the Fermi surface, and follow the density of states away from the Fermi level. At a quarter of that temperature, the middle 90% of the states at the Fermi level have gaps of 0.12 to 0.21 meV, a spread of 52% of their mean.", "With an eighth of the points on the mesh for the Fermi surface, λ comes out within 1%, and the transition within 0.1 K. The full mesh's density of states is within 3% of the converged one. The phonons' own mesh wasn't refined.", "The remaining notes are on the crystal's structure and ground state.", "The crystal lies 33 meV per atom above another structure of this formula, one from Alexandria in space group Fm-3m."]}, "run_times": {"this_property": ["r²SCAN single point, 2 runs (9 atoms): 8 s (112 k-points) and 31 s (1,215 k-points) on 4 vCPUs (AMD EPYC).", "r²SCAN relaxation (9 atoms, 539 k-points, 2 steps): 21 s on 4 vCPUs (AMD EPYC).", "r²SCAN DFPT electron–phonon coupling with its ground state, Boltzmann resistivity and Eliashberg equations (9 atoms, 432 k-points, 16-point q-mesh, 5,488-point fine k- and q-mesh): 48 min on 60 vCPUs (Intel Xeon).", "Together these used 48 vCPU-hours."]}}